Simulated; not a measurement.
{"formula": "ZrSnS3", "space_group": "Pnma", "property": "formation and cohesive energy", "units": {"formation energy": "eV per atom", "cohesive energy": "eV per atom"}, "notes": ["The measured volume is a single paper's, mostly at room temperature, and other papers' can differ from it by 1 or 2%.", "These energies are for 0 K, without zero-point motion, and without spin–orbit coupling unless their method names it.", "The starting structure is a measured one from the Crystallography Open Database, with 20 atoms in the primitive cell.", "A method without structure_from relaxed the crystal itself. Its time sums all of its runs on this crystal, with any search of magnetic orders. A method with structure_from starts from that ground state, whose runs its time leaves out, and so does one with relaxed_again_from, which then relaxes the crystal by its own method. Runs on elements and free atoms, which many crystals share, are mostly left out too. Machines differ, so like runs' times can differ severalfold. K-points are counted before symmetry."], "caution": "Some of these results are doubtful; see the notes after them.", "calculated": {"the local density approximation": [{"method": "LDA", "program": "our DFT code", "notes": ["Its PAW files were made for PBE, and in tests two programs' LDA formation energies typically differed by 0.01 eV per atom, and by 0.02 in oxides."], "values": {"formation energy": -1.17}, "volume_above_measured_percent": -5.9, "vCPU_hours": 0.26, "longest_run": "Our DFT code, LDA single point (20 atoms, 20 k-points, spin-polarised): 19 s on 4 vCPUs (AMD EPYC)"}], "GGAs": [{"method": "BLYP", "program": "our DFT code", "caution": "Some of these results are doubtful; see the notes after them.", "values": {"formation energy": -1.193}, "volume_above_measured_percent": 40.7, "vCPU_hours": 0.34, "longest_run": "Our DFT code, BLYP relaxation (20 atoms, 20 k-points, 17 steps): 55 s on 4 vCPUs (AMD EPYC)"}, {"method": "PBE", "program": "our DFT code", "values": {"formation energy": -1.134}, "volume_above_measured_percent": 7.8, "vCPU_hours": 0.18, "longest_run": "Our DFT code, PBE relaxation (20 atoms, 20 k-points, 9 steps): 37 s on 4 vCPUs (AMD EPYC)"}, {"method": "PBEsol", "program": "our DFT code", "values": {"formation energy": -1.15}, "volume_above_measured_percent": -2.2, "vCPU_hours": 0.27, "longest_run": "Our DFT code, PBEsol relaxation (20 atoms, 20 k-points, 10 steps): 42 s on 4 vCPUs (AMD EPYC)"}, {"method": "revPBE", "program": "our DFT code", "caution": "Some of these results are doubtful; see the notes after them.", "values": {"formation energy": -1.096}, "volume_above_measured_percent": 55.4, "vCPU_hours": 0.35, "longest_run": "Our DFT code, revPBE relaxation (20 atoms, 20 k-points, 17 steps): 96 s on 4 vCPUs (AMD EPYC)"}, {"method": "RPBE", "program": "our DFT code", "caution": "Some of these results are doubtful; see the notes after them.", "values": {"formation energy": -1.1}, "volume_above_measured_percent": 49.2, "vCPU_hours": 0.31, "longest_run": "Our DFT code, RPBE relaxation (20 atoms, 20 k-points, 14 steps): 74 s on 4 vCPUs (AMD EPYC)"}], "GGAs with dispersion forces": [{"method": "BEEF-vdW", "program": "VASP 6.6.1", "values": {"formation energy": -1.164}, "volume_above_measured_percent": 9.6}, {"method": "optB86b-vdW", "program": "VASP 6.6.1", "values": {"formation energy": -1.21}, "volume_above_measured_percent": 0.1}, {"method": "optB88-vdW", "program": "VASP 6.6.1", "values": {"formation energy": -1.251}, "volume_above_measured_percent": 2.6}, {"method": "PBE+D3", "program": "our DFT code", "values": {"formation energy": -1.176}, "volume_above_measured_percent": -2.4, "vCPU_hours": 0.29, "longest_run": "Our DFT code, PBE+D3 single point (20 atoms, 96 k-points): 20 s on 4 vCPUs (AMD EPYC)"}, {"method": "rev-vdW-DF2", "program": "VASP 6.6.1", "values": {"formation energy": -1.213}, "volume_above_measured_percent": 0.6}, {"method": "revPBE+D3", "program": "our DFT code", "values": {"formation energy": -1.194}, "volume_above_measured_percent": -5.5, "vCPU_hours": 0.36, "longest_run": "Our DFT code, revPBE+D3 relaxation (20 atoms, 48 k-points, 5 steps): 21 s on 16 vCPUs (Intel Xeon)"}, {"method": "rVV10", "program": "VASP 6.6.1", "values": {"formation energy": -1.201}, "volume_above_measured_percent": 3.7}, {"method": "vdW-DF-cx", "program": "VASP 6.6.1", "values": {"formation energy": -1.192}, "volume_above_measured_percent": -2.0}, {"method": "vdW-DF2", "program": "VASP 6.6.1", "values": {"formation energy": -1.283}, "volume_above_measured_percent": 13.5}, {"method": "vdW-DF3-opt2", "program": "VASP 6.6.1", "values": {"formation energy": -1.213}, "volume_above_measured_percent": -0.3}], "meta-GGAs": [{"method": "LAK", "program": "VASP 6.6.1", "values": {"formation energy": -1.303}, "volume_above_measured_percent": 12.0}, {"method": "MS2", "program": "VASP 6.6.1", "values": {"formation energy": -1.202}, "volume_above_measured_percent": 3.1}, {"method": "r²SCAN", "program": "our DFT code", "values": {"formation energy": -1.289, "cohesive energy": 4.85}, "volume_above_measured_percent": 5.7, "vCPU_hours": 0.3, "longest_run": "Our DFT code, r²SCAN relaxation (20 atoms, 16 k-points, 6 steps): 32 s on 4 vCPUs (AMD EPYC)", "notes_on_the_results": {"notes": ["Its formation energy is from ω-Zr (space group P6/mmm, lower in r²SCAN than its usual form), grey Sn (space group Fd-3m) and orthorhombic S₈ (space group Fddd)."]}}, {"method": "r²SCAN+D3", "program": "our DFT code", "values": {"formation energy": -1.3}, "volume_above_measured_percent": 1.3, "vCPU_hours": 0.24, "longest_run": "Our DFT code, r²SCAN+D3 relaxation (20 atoms, 16 k-points, 6 steps): 22 s on 4 vCPUs (AMD EPYC)"}, {"method": "r²SCAN+D4", "program": "our DFT code", "values": {"formation energy": -1.303}, "volume_above_measured_percent": 2.8, "vCPU_hours": 0.28, "longest_run": "Our DFT code, r²SCAN+D4 relaxation (20 atoms, 16 k-points, 6 steps): 28 s on 4 vCPUs (AMD EPYC)"}, {"method": "r²SCAN+rVV10", "program": "our DFT code", "values": {"formation energy": -1.301, "cohesive energy": 5.04}, "volume_above_measured_percent": 1.5, "vCPU_hours": 0.35, "longest_run": "Our DFT code, r²SCAN+rVV10 single point (20 atoms, 20 k-points, spin-polarised): 23 s on 4 vCPUs (Intel Xeon)", "notes_on_the_results": {"notes": ["Its formation energy is from ω-Zr (space group P6/mmm, lower in r²SCAN+rVV10 than its usual form), grey Sn (space group Fd-3m) and orthorhombic S₈ (space group Fddd)."]}}, {"method": "SCAN", "program": "VASP 6.6.1", "values": {"formation energy": -1.284}, "volume_above_measured_percent": 4.2}, {"method": "r²SCAN+rVV10, corrected for spin–orbit coupling", "program": "our DFT code", "structure_from": "r²SCAN+rVV10", "spin_orbit_shift_from": {"formation energy": "r²SCAN+rVV10+SOC in our DFT code"}, "values": {"formation energy": -1.297}, "vCPU_hours": 0.08, "longest_run": "Our DFT code, r²SCAN+rVV10+SOC single point with band energies (20 atoms, 16 k-points, bands at 14 k-points): 18 s on 16 vCPUs (AMD EPYC)", "notes_on_the_results": {"notes": ["Its formation energy is from ω-Zr (space group P6/mmm, lower in r²SCAN+rVV10 than its usual form), grey Sn (space group Fd-3m) and orthorhombic S₈ (space group Fddd)."]}}, {"method": "r²SCAN, corrected for spin–orbit coupling", "program": "our DFT code", "structure_from": "r²SCAN", "spin_orbit_shift_from": {"formation energy": "r²SCAN+SOC in our DFT code"}, "values": {"formation energy": -1.284}, "vCPU_hours": 0.062, "longest_run": "Our DFT code, r²SCAN+SOC single point with band energies (20 atoms, 16 k-points, bands at 13 k-points): 14 s on 16 vCPUs (AMD EPYC)", "notes_on_the_results": {"notes": ["Its formation energy is from ω-Zr (space group P6/mmm, lower in r²SCAN than its usual form), grey Sn (space group Fd-3m) and orthorhombic S₈ (space group Fddd)."]}}], "hybrid functionals": [{"method": "B3LYP", "program": "our DFT code", "caution": "Some of these results are doubtful; see the notes after them.", "values": {"formation energy": -1.298}, "volume_above_measured_percent": 21.4, "vCPU_hours": 1.5, "longest_run": "Our DFT code, B3LYP relaxation (20 atoms, 12 k-points, 7 steps): 92 s on 16 vCPUs (AMD EPYC)"}, {"method": "HSE06", "program": "our DFT code", "values": {"formation energy": -1.243}, "volume_above_measured_percent": 7.3, "vCPU_hours": 1.1, "longest_run": "Our DFT code, HSE06 relaxation (20 atoms, 12 k-points, 8 steps): 85 s on 16 vCPUs (AMD EPYC)"}, {"method": "HSE06+D3", "program": "our DFT code", "values": {"formation energy": -1.274}, "volume_above_measured_percent": -4.6, "vCPU_hours": 0.84, "longest_run": "Our DFT code, HSE06+D3 relaxation (20 atoms, 12 k-points, 8 steps): 59 s on 16 vCPUs (AMD EPYC)"}, {"method": "HSEsol", "program": "our DFT code", "values": {"formation energy": -1.255}, "volume_above_measured_percent": -0.1, "vCPU_hours": 4.8, "longest_run": "Our DFT code, HSEsol relaxation (20 atoms, 12 k-points, 7 steps): 14 min on 16 vCPUs (Intel Xeon)"}, {"method": "PBE0", "program": "our DFT code", "values": {"formation energy": -1.25}, "volume_above_measured_percent": 7.0, "vCPU_hours": 1.0, "longest_run": "Our DFT code, PBE0 relaxation (20 atoms, 12 k-points, 7 steps): 68 s on 16 vCPUs (AMD EPYC)"}, {"method": "r²SCAN0", "program": "our DFT code", "values": {"formation energy": -1.342}, "volume_above_measured_percent": 6.1, "vCPU_hours": 1.8, "longest_run": "Our DFT code, r²SCAN0 relaxation (20 atoms, 12 k-points, 8 steps): 3.5 min on 16 vCPUs (Intel Xeon)"}, {"method": "r²SCANh", "program": "our DFT code", "values": {"formation energy": -1.312}, "volume_above_measured_percent": 5.9, "vCPU_hours": 0.99, "longest_run": "Our DFT code, r²SCANh relaxation (20 atoms, 12 k-points, 7 steps): 54 s on 16 vCPUs (AMD EPYC)"}, {"method": "HSE06, corrected for spin–orbit coupling", "program": "our DFT code", "structure_from": "HSE06", "spin_orbit_shift_from": {"formation energy": "r²SCAN+SOC in our DFT code"}, "values": {"formation energy": -1.238}, "vCPU_hours": 2.1, "longest_run": "Our DFT code, HSE06+SOC single point with band energies (20 atoms, 10 k-points, bands at 2 k-points): 3.7 min on 32 vCPUs (Intel Xeon)"}]}, "without_a_value": [{"methods": ["AM05 in VASP", "OFR2 in VASP"], "why": "It gave no result. The electrons did not reach self-consistency."}, {"methods": ["revTPSS in VASP"], "why": "Our set-up doesn't run it."}, {"methods": ["r²SCAN-L in VASP"], "why": "Our set-up doesn't run it."}], "notes_on_the_results": {"notes_on_several_methods": [{"methods": ["BLYP", "revPBE", "RPBE", "B3LYP"], "note": "Its relaxation moved far from the starting structure, so its bonding may differ from the real crystal's."}, {"methods": ["BLYP", "revPBE", "RPBE", "B3LYP"], "note": "Its layers, chains or molecules are all but unbound in this functional, so its volume probably depends on where the relaxation stopped."}]}}